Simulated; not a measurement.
{"formula": "LaPtGa", "space_group": "P-6m2", "property": "Bader charges", "method": {"name": "r²SCAN, with Bader's analysis of the density", "program": "our DFT code", "known_error": "In our tests on over 100 crystals, our DFT code's and VASP's mean charges of an element differed by 0.01 e in the median, and by about 0.3 e at most, in perchlorates, where our DFT code's match a calculation with all the electrons."}, "notes": ["A Bader charge is not an oxidation state: in a salt it's usually smaller, and in an alloy it also counts how the atoms share the space.", "Our own script averages the atoms' charges, and gives any maximum of the density on a bond between two like atoms of a non-metal or metalloid to those atoms.", "Electrons between the atoms, as in an electride, count as an atom's unless the density has a maximum there.", "The values leave out spin–orbit coupling."], "caution": "The crystal's structure or ground state is in some doubt; see the notes after the results.", "structure": {"cell": {"a": 4.441, "c": 4.014}, "sites": [["La", "1a", 0, 0, 0], ["Pt", "1d", "1/3", "2/3", 0.5], ["Ga", "1f", "2/3", "1/3", 0.5]], "relaxed_in": "r²SCAN", "starting_structure": "a calculated one from the Alexandria database"}, "values": {"mean_charges_e": {"La": 1.6, "Pt": -1.48, "Ga": -0.12}, "mean_basin_volumes_Å3": {"La": 21.7, "Pt": 27.7, "Ga": 19.2}}, "ground_state": {"method": "r²SCAN", "program": "our DFT code", "energy_above_hull_meV_per_atom": 26, "magnetic_order": "none"}, "notes_on_the_results": {"notes": ["The remaining notes are on the crystal's structure and ground state.", "The crystal lies 26 meV per atom above another structure of this formula, one from the Materials Project in space group Pnma."]}, "run_times": {"this_property": ["Our DFT code, r²SCAN single point with Bader charges (3 atoms, 3,825 k-points): 48 s on 4 vCPUs (Intel Xeon)."]}}